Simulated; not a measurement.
{"what": "the Si 2p and C 1s XPS lines at a defect", "defect": "a dangling bond on Si, backed by three C", "place": "0.7 Å into the 4H-SiC from interface 1, the Si face, (0001), of 4H-SiC under SiO₂", "stack": "SiO₂ on the polar faces of 4H-SiC (model 3)", "series": ["XPS lines: the dangling bonds of one stack, in a stack of SiO₂ on the polar faces of 4H-SiC (model 3)"], "model": "The clean cell has 280 atoms and is 11.1 × 11.1 Å in the plane. It repeats 15 Å of 4H-SiC and 12 Å of amorphous SiO₂, with no vacuum. In the plane the 4H-SiC has r²SCAN's lattice constant (a = 3.078 Å). The film is one small, fully bonded network of about 2.2 g/cm³, which stands in for the glass. Interface 1 has 11 Si–O bonds to the film, with one C adatom on a hollow between three Si (the H3 site). Interface 2 has six C–Si and three C–O bonds to the film. The cell is one of 48 networks that were annealed by switching bonds under a model of springs, with eight H atoms on chosen sorts of site. The learned potential PET-MAD relaxed the lowest, and r²SCAN chose among eight for a low energy, a clean gap, a small field in the channel and a usual density. The cell was aged until 47 anneals and pushes with PET-MAD proposed nothing that r²SCAN put 0.01 eV lower. r²SCAN then relaxed its atoms and its period. A real interface has many local structures, and this is only one.", "method": "XPS binding energies by ΔSCF in VASP 6.6.1, with plane waves to 420 eV and PAW potentials, in the screened hybrid HSE06, the meta-GGA r²SCAN and the GGA PBEsol, each self-consistent. A binding energy is the total energy with one core electron taken from one atom, less the ground state's, with the atoms held. The valence electrons relax about the hole. The hole is spherical and has no spin, and the other core electrons are frozen, so there are no multiplets, spin–orbit splittings, satellites or widths. The structures were relaxed beforehand in our DFT code's HSE06. The runs have the one k-point (¼, ¼, ¼). The electron leaves the cell, and the hole's periodic images are removed by this study's own solution of Komsa and Pasquarello's model, with the layers' calculated optical permittivities. That leaves a lone hole at its nearest interface, with the thick layer on each side going on for ever, and with any layer of under 8.5 Å between them as it is. No layer has free carriers. The defect has the lowest form that a search found near its site, from starts that were built by rule or proposed by learned potentials. It's named as it was built, and its bonds show what it became. Only a few of the added and near atoms have a hole. Most near ones were picked for a bond to an added atom or for the largest change of their potential in our DFT code, so they aren't typical. Each charge has the spin that a search for lower electronic states found in our DFT code, and keeps it with the hole. Of the charges that stayed at the defect, those given are up to three that HSE06 has lowest as the Fermi level crosses the gap of 4H-SiC, with the one at its top, and the neutral one of a bare O vacancy. None under −4 was tried, and those over +4 only for some impurities and added protons. The defect's own images are removed by that model too, with static permittivities, and its cell is lined up with the clean stack at the far atoms. The PAW files are C, H, O and Si_GW. VASP's warning from BRMIX comes once, as a charged cell's run starts from neutral atoms' densities, and is harmless there. Where mixing didn't settle, a run went on by direct minimisation, and any error from FEXCP is that first try's.", "known_errors": "Against measurements, this study's HSE06 values (r²SCAN's at metals) were off on average by 0.32 eV (28.4%) in 55 shifts of atoms at interfaces or defects (with the right sign in 50 of the 51 of 0.3 eV or more), 0.33 eV (12.1%) in 16 shifts between layers (with the right sign in 16 of the 16 of 0.3 eV or more) and 0.42 eV (42% of a typical shift of 1 eV) in 38 lines counted from another element's or from a metal's Fermi level. Our marks are 25% with nine right signs in ten for each of the first two groups, and 0.5 eV for the third. By those, the first misses. Without GeO₂'s values, whose miss led us to change Ge's PAW file, the first group was 0.29 eV (26.6%) off, and the first misses. 49 more measured values have no calculated one. A measured peak's assignment to a bonding is itself often inferred, and some were measured on another shell, as Ga's and Ge's 3d. Of the shifts in the first two groups, Si's 36 were 0.20 eV (10.8%) off. As a test of the frozen core, HSE06's shifts between gas molecules were set against all-electron ΔSCF in PySCF: Si 2p was, on average over 5 shifts, 0.26 eV (12%) too large; C 1s was, on average over 6 shifts, 0.09 eV (2%) off, mostly too large. In r²SCAN, a cell of twice the area moved six shifts in three clean stacks by up to 0.04 eV (4% of a shift of 1 eV), and a 4 × 4 mesh of k-points by up to 0.01. A shift between two layers includes this model's interface dipole. Its error can only be judged from the band offsets, which have the functional's own error too. In our DFT code's HSE06 its barrier for holes from 4H-SiC into amorphous SiO₂, at its (0001) face, is 0.30 eV (11%) under the median of 4 laboratories' measurements, which span 1.1 eV. Over this study's defects the size checks average 0.02, 0.03 and 0.07 eV at charges 0, ±1 and ±2 (about 9, 3 and 6% of the initial-state changes), though far-reaching forms have none. At ±3 and ±4, where few have one, the correction for the defect's images averages 0.4 eV (25%). No higher charge has one, so those are the least sure. ", "notes": ["An unpaired electron splits the lines of the atoms that it lies on, and the values are of the mean.", "No value is given where a run didn't converge or gave no result. That is so in HSE06 for Si179 in charge +1.", "No value is given where the hole pulls an empty level under the filled ones, and draws electrons into it, which sudden photoemission need not do. That is so in r²SCAN and PBEsol for Si179 in charge +1 and Si179 in charge 0."], "conventions": "A shift is positive where the binding energy is higher, and counts from a layer's mean line in the clean stack: Si 2p and C 1s from that of the 4H-SiC. A mean line is that of the layer's regular inner atoms, with their mean initial state and the mean screening of up to three of them. A shift's initial-state part is that of the core's Kohn–Sham level in the ground state, and its final-state part is the rest, which comes from how the hole is screened. Each binding energy is calculated as a difference from the same line in a gas, and put on an absolute scale by the measured Si 2p at 107.3 eV in SiH₄ (as given in Ozaki, arXiv:1607.05544, 2016) and C 1s at 290.91 eV in CH₄ (as given in Huang, J. Chem. Theory Comput., 20, 7990, 2024). A shift uses no measured value. The valence edge of 4H-SiC is its bulk's, at the layer's middle in the clean stack, in each functional's own bands, and a crystal's includes spin–orbit coupling. Its distance from this cell's last filled level is our DFT code's, with r²SCAN's for PBEsol. A measurement from the Fermi level is higher by that level's height over the edge. An IAO charge is an atom's charge in our DFT code's intrinsic atomic orbitals, in HSE06, without the hole. Atoms keep their numbers in the clean stack. A depth counts from the plane that divides two layers, which an interface's own atoms can lie on either side of. Interface 1 is the Si face, (0001), of 4H-SiC under SiO₂. Interface 2 is the C face, (000-1), of 4H-SiC under SiO₂. Added atoms follow the last. A change is an atom's binding energy with the defect, less its own in the clean stack. Places in Å count from the defect's centre, with z across the layers. A size check is what a cell of twice the area, relaxed again, would add to a line's initial-state part, going by the potential at that atom in our DFT code's HSE06. The values don't include it.", "mean_lines_of_the_clean_stack": [{"line": "Si 2p", "layer": "4H-SiC", "inner_atoms": 60, "of_which_a_hole_counts_in_the_mean": 1, "shift_eV": "the zero", "Si 2p binding energy from the valence edge of 4H-SiC, eV": {"HSE06": 99.23, "r²SCAN": 99.6, "PBEsol": 99.8}, "standard_deviation_of_their_initial_state_shifts_in_PBEsol_eV": 0.11, "slope_of_the_layer's_initial_state_shifts_along_z_in_PBEsol_eV_per_nm": -0.14, "part of the line that is screening by the other layers, in the continuum model, eV": 0.04}, {"line": "C 1s", "layer": "4H-SiC", "inner_atoms": 60, "of_which_a_hole_counts_in_the_mean": 1, "shift_eV": "the zero", "C 1s binding energy from the valence edge of 4H-SiC, eV": {"HSE06": 281.51, "r²SCAN": 281.83, "PBEsol": 282.28}, "standard_deviation_of_their_initial_state_shifts_in_PBEsol_eV": 0.09, "slope_of_the_layer's_initial_state_shifts_along_z_in_PBEsol_eV_per_nm": -0.14, "part of the line that is screening by the other layers, in the continuum model, eV": 0.04}, {"line": "Si 2p", "layer": "amorphous SiO₂", "inner_atoms": 13, "of_which_a_hole_counts_in_the_mean": 3, "shift_eV": {"HSE06": 2.88, "r²SCAN": 2.94, "PBEsol": 2.74}, "Si 2p binding energy from the valence edge of 4H-SiC, eV": {"HSE06": 102.11, "r²SCAN": 102.54, "PBEsol": 102.54}, "standard_deviation_of_their_initial_state_shifts_in_PBEsol_eV": 0.11, "slope_of_the_layer's_initial_state_shifts_along_z_in_PBEsol_eV_per_nm": 0.19, "part of the line that is screening by the other layers, in the continuum model, eV": -0.18}], "the_same_atoms_in_the_clean_stack": [{"atom": "Si179", "place": "0.6 Å into the 4H-SiC from interface 1", "bonds_angstrom": {"H183": 1.482, "C153": 1.889, "C163": 1.898, "C165": 1.908}, "iao_charge": 0.9, "Si 2p shift, eV": {"HSE06": -0.06, "r²SCAN": -0.05, "PBEsol": -0.07}, "parts_of_PBEsol's_shift_eV": {"initial_state": -0.31, "final_state": 0.24}}, {"atom": "C165", "place": "1.2 Å into the 4H-SiC from interface 1", "bonds_angstrom": {"Si180": 1.899, "Si179": 1.908, "Si172": 1.922, "Si150": 1.959}, "iao_charge": -1.04, "C 1s shift, eV": {"HSE06": 0.42, "r²SCAN": 0.41, "PBEsol": 0.38}, "parts_of_PBEsol's_shift_eV": {"initial_state": 0.33, "final_state": 0.05}}], "with_the_defect": [{"charge": "+1", "net_spin_moment_mu_B": 0, "Fermi levels at which our DFT code's HSE06 has it lowest of the charges that stayed at the defect, in eV over the valence edge of 4H-SiC where that layer comes nearest, in a gap of 3.13 eV": [0.0, 1.54], "place": "1.0 Å into the 4H-SiC from interface 1", "atoms_with_a_hole": [{"atom": "Si179", "which": "0.0 Å from the defect's centre", "place": "1.0 Å into the 4H-SiC from interface 1", "bonds_angstrom": {"C153": 1.811, "C163": 1.819, "C165": 1.826}, "bond_angles_degrees": [116, 117, 122], "iao_charge": 1.17, "size_check_eV": -0.01}, {"atom": "C165", "which": "1.8 Å from the defect's centre", "place": "1.1 Å into the 4H-SiC from interface 1", "bonds_angstrom": {"Si179": 1.826, "Si180": 1.916, "Si172": 1.943, "Si150": 2.055}, "iao_charge": -1.03, "C 1s shift, eV": {"HSE06": 1.43, "r²SCAN": 1.38, "PBEsol": 1.28}, "parts_of_PBEsol's_shift_eV": {"initial_state": 1.36, "final_state": -0.08}, "change_eV": {"HSE06": 1.0, "r²SCAN": 0.97, "PBEsol": 0.9}, "parts_of_PBEsol's_change_eV": {"initial_state": 1.03, "final_state": -0.13}, "size_check_eV": 0.0}], "near_atoms_angstrom": {"Si179": [0.0, 0.0, 0.0], "C153": [1.32, -1.21, -0.27], "C163": [-1.7, -0.59, -0.29], "C165": [0.44, 1.77, -0.15], "Si150": [0.43, 1.75, -2.21], "Si138": [1.3, -1.23, -2.25], "Si148": [-1.71, -0.54, -2.28], "Si178": [0.78, -2.95, 0.23], "Si177": [-2.99, 0.67, 0.18], "Si171": [3.05, -0.68, 0.39], "Si180": [-0.96, 2.98, 0.34], "Si172": [2.21, 2.31, 0.42], "Si176": [-2.19, -2.46, 0.22], "C124": [1.72, 0.51, -2.8], "C135": [-1.27, 1.21, -2.84], "C134": [-0.4, -1.72, -2.9], "O271": [0.48, -2.81, 1.86]}, "PBEsol's initial-state changes of the near atoms' lines, with no hole, eV": {"Si179 2p": 1.71, "C153 1s": 0.96, "C163 1s": 0.97, "C165 1s": 1.03, "Si150 2p": 0.72, "Si138 2p": 0.68, "Si148 2p": 0.69, "Si178 2p": 0.55, "Si177 2p": 0.54, "Si171 2p": 0.52, "Si180 2p": 0.52, "Si172 2p": 0.52, "Si176 2p": 0.54, "C124 1s": 0.53, "C135 1s": 0.53, "C134 1s": 0.52, "O271 1s": 0.47}}, {"charge": "0", "net_spin_moment_mu_B": 1, "hirshfeld_spins_in_dft's_HSE06": {"Si179": 0.6}, "Fermi levels at which our DFT code's HSE06 has it lowest of the charges that stayed at the defect, in eV over the valence edge of 4H-SiC where that layer comes nearest, in a gap of 3.13 eV": [1.55, 2.84], "place": "0.7 Å into the 4H-SiC from interface 1", "atoms_with_a_hole": [{"atom": "Si179", "which": "0.0 Å from the defect's centre", "place": "0.7 Å into the 4H-SiC from interface 1", "bonds_angstrom": {"C153": 1.889, "C163": 1.899, "C165": 1.909}, "bond_angles_degrees": [109, 110, 114], "iao_charge": 0.74, "Si 2p shift, eV": {"HSE06": -0.19}, "change_eV": {"HSE06": -0.13}, "size_check_eV": 0.0}, {"atom": "C165", "which": "1.9 Å from the defect's centre", "place": "1.2 Å into the 4H-SiC from interface 1", "bonds_angstrom": {"Si180": 1.898, "Si179": 1.909, "Si172": 1.921, "Si150": 1.962}, "iao_charge": -1.03, "C 1s shift, eV": {"HSE06": 0.45, "r²SCAN": 0.44, "PBEsol": 0.42}, "parts_of_PBEsol's_shift_eV": {"initial_state": 0.45, "final_state": -0.03}, "change_eV": {"HSE06": 0.03, "r²SCAN": 0.03, "PBEsol": 0.04}, "parts_of_PBEsol's_change_eV": {"initial_state": 0.12, "final_state": -0.08}, "size_check_eV": 0.0}], "near_atoms_angstrom": {"Si179": [0.0, 0.0, 0.0], "C153": [1.33, -1.2, -0.6], "C163": [-1.7, -0.58, -0.63], "C165": [0.44, 1.79, -0.51], "Si178": [0.8, -2.92, -0.1], "Si177": [-2.97, 0.67, -0.14], "Si150": [0.43, 1.75, -2.47], "Si138": [1.3, -1.21, -2.52], "Si148": [-1.69, -0.53, -2.55], "Si171": [3.03, -0.69, 0.05], "Si180": [-0.94, 2.98, 0.01], "Si172": [2.19, 2.31, 0.09], "Si176": [-2.18, -2.42, -0.11], "O271": [0.49, -2.84, 1.53], "O260": [-3.0, 0.56, 1.48], "C124": [1.72, 0.52, -3.11], "C135": [-1.26, 1.22, -3.15]}, "PBEsol's initial-state changes of the near atoms' lines, with no hole, eV": {"Si179 2p": 0.15, "C153 1s": 0.09, "C163 1s": 0.1, "C165 1s": 0.12, "Si178 2p": 0.01, "Si177 2p": 0.01, "Si150 2p": 0.02, "Si138 2p": 0.01, "Si148 2p": 0.01, "Si171 2p": 0.0, "Si180 2p": 0.01, "Si172 2p": 0.01, "Si176 2p": 0.0, "O271 1s": 0.01, "O260 1s": 0.0, "C124 1s": 0.01, "C135 1s": 0.01}}, {"charge": "−1", "net_spin_moment_mu_B": 0, "Fermi levels at which our DFT code's HSE06 has it lowest of the charges that stayed at the defect, in eV over the valence edge of 4H-SiC where that layer comes nearest, in a gap of 3.13 eV": [2.84, 3.13], "place": "0.4 Å into the 4H-SiC from interface 1", "atoms_with_a_hole": [{"atom": "Si179", "which": "0.0 Å from the defect's centre", "place": "0.4 Å into the 4H-SiC from interface 1", "bonds_angstrom": {"C153": 1.998, "C163": 2.014, "C165": 2.021}, "bond_angles_degrees": [100, 102, 105], "iao_charge": 0.25, "Si 2p shift, eV": {"HSE06": -2.18, "r²SCAN": -2.18, "PBEsol": -1.96}, "parts_of_PBEsol's_shift_eV": {"initial_state": -1.87, "final_state": -0.09}, "change_eV": {"HSE06": -2.12, "r²SCAN": -2.13, "PBEsol": -1.88}, "parts_of_PBEsol's_change_eV": {"initial_state": -1.56, "final_state": -0.32}, "size_check_eV": 0.02}, {"atom": "C165", "which": "2.0 Å from the defect's centre", "place": "1.2 Å into the 4H-SiC from interface 1", "bonds_angstrom": {"Si180": 1.877, "Si172": 1.897, "Si150": 1.914, "Si179": 2.021}, "iao_charge": -1.03, "C 1s shift, eV": {"HSE06": -0.57, "r²SCAN": -0.56, "PBEsol": -0.51}, "parts_of_PBEsol's_shift_eV": {"initial_state": -0.44, "final_state": -0.07}, "change_eV": {"HSE06": -1.0, "r²SCAN": -0.97, "PBEsol": -0.89}, "parts_of_PBEsol's_change_eV": {"initial_state": -0.77, "final_state": -0.12}, "size_check_eV": 0.01}], "near_atoms_angstrom": {"Si179": [0.0, 0.0, 0.0], "C153": [1.32, -1.19, -0.9], "C163": [-1.69, -0.58, -0.92], "C165": [0.44, 1.8, -0.81], "Si178": [0.8, -2.9, -0.41], "Si177": [-2.96, 0.66, -0.45], "Si171": [3.01, -0.69, -0.26], "Si180": [-0.93, 2.98, -0.29], "Si172": [2.16, 2.31, -0.22], "O271": [0.51, -2.91, 1.23], "Si176": [-2.18, -2.39, -0.42], "Si150": [0.43, 1.75, -2.73], "Si138": [1.29, -1.2, -2.79], "O260": [-3.03, 0.58, 1.18], "Si148": [-1.69, -0.52, -2.81], "O264": [3.2, -0.49, 1.38], "O221": [-1.27, 3.02, 1.34]}, "PBEsol's initial-state changes of the near atoms' lines, with no hole, eV": {"Si179 2p": -1.56, "C153 1s": -0.75, "C163 1s": -0.73, "C165 1s": -0.77, "Si178 2p": -0.55, "Si177 2p": -0.53, "Si171 2p": -0.53, "Si180 2p": -0.53, "Si172 2p": -0.52, "O271 1s": -0.5, "Si176 2p": -0.53, "Si150 2p": -0.58, "Si138 2p": -0.58, "O260 1s": -0.5, "Si148 2p": -0.57, "O264 1s": -0.46, "O221 1s": -0.47}}], "agreement_of_the_functionals_on_the_changes": {"margin": 0.1, "all methods": {"on_each_atom's_sign": {"agree": 3, "disagree": 0, "too_close_to_tell": 1}, "on_each_pair's_order": {"agree": 6, "disagree": 0}}, "r²SCAN against HSE06": {"on_each_atom's_sign": {"agree": 3, "disagree": 0, "too_close_to_tell": 1}, "on_each_pair's_order": {"agree": 6, "disagree": 0}, "mean_difference": -0.0025, "mean_absolute_difference_as_percent_of_the_mean_size": 1.7, "mean_absolute_difference_in_changes_between_atoms_as_percent_of_their_mean_size": 1.8}, "PBEsol against HSE06": {"on_each_atom's_sign": {"agree": 3, "disagree": 0, "too_close_to_tell": 1}, "on_each_pair's_order": {"agree": 6, "disagree": 0}, "mean_difference": 0.065, "mean_absolute_difference_as_percent_of_the_mean_size": 11.1, "mean_absolute_difference_in_changes_between_atoms_as_percent_of_their_mean_size": 10.8}}, "median minutes for one hole on 32 CPUs, with each functional starting from the last one's orbitals": {"PBEsol": 3.3, "r²SCAN": 3.9, "HSE06": 19.5}, "run_times": ["single points of the ground state in VASP, in PBEsol, then r²SCAN, then HSE06, 4 runs (279 to 280 atoms): 1,815 to 3,066 s each on 32 vCPUs (AMD EPYC).", "single points with a core hole in VASP, in PBEsol, then r²SCAN, then HSE06, 13 runs (279 to 280 atoms): 1,012 to 6,763 s each on 32 vCPUs (AMD EPYC, Intel Xeon).", "single points with a core hole in VASP, in PBEsol, then r²SCAN, 2 runs (279 atoms): 1,274 to 1,418 s each on 32 vCPUs (AMD EPYC, Intel Xeon)."]}